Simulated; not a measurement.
{"formula": "HfNb2Sb", "space_group": "Cmcm", "property": "plasma frequency and Fermi velocity", "method": {"name": "r²SCAN", "program": "The DFT code and BoltzTraP2 26.3.1", "known_error": "In our tests on 28 metals, its plasma frequencies missed the measured ones by 13% in the median and were mostly too high, most of all in the magnets Fe and FeSn, at 1.7 and 2.6 times the measured."}, "notes": ["BoltzTraP2 interpolated the bands from 1532 irreducible k-points. The sums over the Fermi surface are at 300 K, without spin–orbit coupling. The plasma frequency is Drude's, unscreened. All electrons are taken to have one mean free path λ, which isn't calculated. Correlations that make electrons heavier are left out."], "structure": {"cell": {"a": 4.387, "b": 20.223, "c": 3.616}, "sites": [["Hf", "4c", 0, 0.1937, 0.25], ["Nb", "4c", 0, 0.556, 0.25], ["Nb", "4c", 0, 0.9396, 0.25], ["Sb", "4c", 0, 0.3372, 0.25]], "relaxed_in": "r²SCAN", "starting_structure": "a calculated one from the Alexandria database"}, "values": {"plasma_frequency_eV": 3.36, "rms_fermi_velocity_1e5_m_per_s": 4.16, "resistivity_times_mean_free_path_1e-16_ohm_m2": 19.8, "lowest_plasma_frequency_eV": 2.46, "highest_plasma_frequency_eV": 3.94, "resistivity_times_mean_free_path_along_best_axis_1e-16_ohm_m2": 14.5, "resistivity_times_mean_free_path_along_worst_axis_1e-16_ohm_m2": 30.8}, "ground_state": {"method": "r²SCAN", "program": "dft", "energy_above_hull_meV_per_atom": 49, "magnetic_order": "none"}, "notes_on_the_results": {"notes": ["The plasma frequency is 3.94 eV along c, 3.49 along a and 2.46 along b, with a root mean square of 3.36. On their own k-mesh, these sums have 0.50 states per eV and atom at the Fermi level.", "The resistivity times λ is 14.5 × 10⁻¹⁶ Ω m² along c, 20.0 along a and 30.8 along b, with a harmonic mean of 19.8."]}, "run_times": {"this_property": ["r²SCAN single point with band energies (8 atoms, 288 k-points, bands at 102 k-points): 20 s on 4 vCPUs (AMD EPYC).", "r²SCAN single point with band energies, 6 runs (8 atoms, 288 k-points): from 15 s (bands at 240 k-points) to 24 s (bands at 1,532 k-points) on 16 vCPUs (AMD EPYC), summing to 1.8 min.", "BoltzTraP2, band interpolation and Boltzmann transport, 4 runs (8 atoms, 8 bands): from 3 s (102 irreducible k-points) to 12 s (1,532 irreducible k-points) on 4 vCPUs (AMD EPYC), summing to 22 s.", "Together these used 32 vCPU-minutes."]}}